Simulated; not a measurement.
{"formula": "TiSnO3", "space_group": "R-3", "property": "point defect", "of": {"defect": "Al on Ti's site"}, "method": {"name": "HSE06 supercell at one k-point, with the atoms held where r²SCAN+rVV10 left them after a search in PBEsol, and corrected for its size", "program": "VASP 6.6.1, with our DFT code for the band gap and the permittivities, and pydefect 0.10.1 for the correction"}, "notes": ["Charges from +1 to −1 were calculated, in a supercell of 60 atoms whose images lie 10.1 Å apart. There, at one mean-value k-point, away from Γ, VASP relaxed ten defect structures with PBEsol, and then, with r²SCAN+rVV10, the best at each charge that the defect held. A relaxation stops, often at its first step in the second functional, once it is predicted to gain under 4 meV more in the first or 8 meV in the second, and that gain is counted. One that runs out of steps may have up to 50 meV left. The size correction (after Kumagai and Oba) uses a static permittivity of 10 to 30 by axis.", "Only the nearest neighbours are listed, so longer bonds may be left out.", "A shallow level's depth isn't the hybrid's own, since the model takes its mass and permittivity from the study in r²SCAN.", "The remaining notes are on the crystal's structure and ground state.", "The gap in r²SCAN+rVV10 is typically 20 to 30% too narrow, by our tests."], "caution": "Some of these results are doubtful; see the notes after them.", "structure": {"cell": {"a": 5.061, "c": 20.541}, "sites": [["Ti", "6c", 0, 0, 0.1701], ["Sn", "6c", 0, 0, 0.393], ["O", "18f", 0.0012, 0.3554, 0.5519]], "relaxed_in": "r²SCAN+rVV10", "starting_structure": "a calculated one from the Materials Project"}, "values": {"host_band_gap_eV": 1.89, "stable_charges": [0, -1], "transition_levels": [{"charges": "0/-1", "above_valence_band_eV": 0.01, "below_conduction_band_eV": 1.88, "kind": "shallow acceptor"}]}, "ground_state": {"method": "r²SCAN+rVV10", "program": "our DFT code", "energy_above_hull_meV_per_atom": 27, "magnetic_order": "none"}, "notes_on_the_results": {"notes": ["VASP then ran HSE06 on two of the defect's structures and on the perfect cell, with the atoms held. Those are the states that were stable in r²SCAN or might become so, and the hybrid hasn't tested any other charge. The valence-band top is the perfect cell's highest level, moved by r²SCAN's step from its k-point to the true top, and the gap of 1.9 eV is HSE06's by our DFT code. These values leave out spin–orbit coupling, which hardly changes the ground state's gap.", "As the Fermi level rises through the gap, the defect's charge goes from 0 to −1. (0/−1) is shallow: no deeper state of its hole was found, and a hydrogen-like model with a calculated band mass of 0.44 free-electron masses binds it by roughly 0.014 eV. No positive state was found to be stable in the gap.", "Counting from the valence-band top, the study from r²SCAN+rVV10's energies, in the same gap, has (0/−1) shallow, about 0.014 eV from the valence-band top by a hydrogen-like model.", "At a charge of −1, it has 6 O at 1.89 to 1.92 Å, where Ti had 6 O at 1.92 to 1.99 Å.", "In HSE06 some of the charge is in a band at a charge of 0, so that state is left out.", "These further numbers aren't settled. A state at a charge of 0 isn't counted, since some of the charge is in a band. If it is counted, then by HSE06's own states, at 0 and −1, (0/−1) lies 0.17 eV inside the valence band. The energy of so spread a hole depends on the cell. At its one k-point, the perfect crystal's highest filled level lies 0.44 eV below the valence-band top, and the hole gains up to 0.14 eV by exchange with itself."], "on_the_method": {"known_error": "Only two deep acceptors' levels were checked, which were 0.06 and 0.13 eV deeper than measured."}}, "run_times": {"this_property": ["Our DFT code, r²SCAN single point, 2 runs (10 atoms): 6 s (81 k-points) and 10 s (256 k-points) on 4 vCPUs (AMD EPYC).", "Our DFT code, r²SCAN single point with band energies, 3 runs (10 atoms, 81 k-points): from 8 s (bands at 33 k-points) to 10 s (bands at 69 k-points) on 4 vCPUs (AMD EPYC), summing to 26 s.", "Our DFT code, HSE06 single point with band energies (10 atoms, 108 k-points, bands at 2 k-points): 52 s on 16 vCPUs (Intel Xeon).", "Our DFT code, r²SCAN single point with band energies (10 atoms, 196 k-points, bands at 4 k-points): 5 s on 4 vCPUs (AMD EPYC 9R45).", "Our DFT code, r²SCAN DFPT Γ-point phonons, permittivity and Born charges with their ground state (10 atoms, 108 k-points, further k-points of its own for the field's response): 67 s on 4 vCPUs (Intel Xeon 6975P-C).", "pydefect, finite-size charge corrections, 10 runs: 2 s each on 4 vCPUs, summing to 20 s.", "Its runs, timed or not, include those on the perfect crystal, and the semilocal search for the defect's structures."]}}